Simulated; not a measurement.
{"molecule": "AsMe2(NEt2)", "what": "How (diethylamino)dimethylarsine ionises, takes up an electron and breaks into ions, in the gas", "formula": "C6H16AsN", "ligands": {"Me": "methyl", "NEt2": "diethylamido"}, "about": "Each species is calculated as one molecule in vacuum, in its lowest form found. Molecules are chosen to fill series, and some have never been made.", "series": ["The ions of MMe2(NEt2), in the gas", "The ions of As(NEt2)X2, in the gas", "The ions of AsMe2X, in the gas", "Ions by the loss of Me from MMe2(NEt2), in the gas", "Ions by the loss of X from As(NEt2)X2, in the gas", "Ions by the loss of Me from AsMe2X, in the gas", "Ions by the loss of NEt2 from MMe2(NEt2), in the gas", "Ions by the loss of NEt2 from As(NEt2)X2, in the gas", "Ions by the loss of X from AsMe2X, in the gas"], "method": {"program": "PySCF 2.15.1, with density fitting. Our own code converges most of its orbitals, by direct minimisation, moves the atoms, and does some of its sums in a faster order.", "structures": "Relaxed in ωB97X-D3(BJ) and def2-TZVP (def2-SVP on C and H past 12 atoms), with core potentials beyond Kr, and with diffuse s and p functions for an anion. Differences of its forces gave the harmonic vibrations. Hirshfeld's charges and spins rest on spherical, spin-restricted Hartree–Fock atoms in their ground configurations, with fractional fillings.", "search": "A neutral's shapes, conformers and spins were searched with the learned potential OrbMol-v2, and then with DFT. Each ion was relaxed in its likely spins, first in def2-SVP, from the neutral's structure, from forms that the potential proposed and, with up to 8 atoms, from stretched and bent ones. It's the lowest form that any start reached, even if its bonds changed. Other isomers weren't searched for, and may lie lower.", "energies": "Differences of single points on those structures, with all electrons and scalar relativity (X2C), in x2c-TZVPPall with diffuse s, p and d functions (on H, x2c-TZVPall with a diffuse s). Each electronic state is the lowest found in ωB97X-D3(BJ), and the other methods start from it. Open shells are unrestricted, and so is a singlet where that was found to lower it. The main method is ωB97M-V, whose VV10 term is added after convergence, and B2GP-PLYP is a double hybrid. Each species has the spin that is lowest in ωB97M-V, unless all three other functionals put another lower. PBE0, and r²SCAN more so, tend to spread a hole or an extra electron too widely, which makes such ions too stable. An anion counts only if it holds its electron, in ωB97M-V and at its own structure, since the energy of one that doesn't depends on the basis.", "CCSD(T)": "On BHandHLYP's determinant of the same state, in x2c-QZVPPall with diffuse s to f functions (on H, x2c-TZVPPall with diffuse s and p). The empty orbitals are cut to the natural ones with fillings over about 10⁻⁴, and MP2 adds the rest. The valence is correlated, with the outer core of groups 1 to 12 and the filled d shell of groups 13 and 14. It isn't extrapolated to a complete basis.", "shared_terms": "Every method's value includes the same spin–orbit shift, from two-component X2C with Boettger's screening, in a split-valence basis, with 30% exact and 70% non-collinear Slater exchange, whose spin part is scaled where a transition metal's spin would otherwise change. In tests that scaling itself lowered a state by up to 0.14 eV (2% of an ionisation energy), and which states had it isn't recorded. The shift can also miss much of a degenerate level's lowering, which matters most in small radicals of heavy metals. Adiabatic values and thresholds are for 0 K, with the same unscaled zero-point energies. Vertical ones have none. An affinity is positive where the anion lies below the neutral.", "neutrals_whose_search_was_refined_in_PBE0-D3(BJ)_in_dft": ["AsMe2(NEt2)", "CH3", "AsMe2", "NEt2"]}, "checks_against_measurements": ["On 58 measured vertical ionisation energies of main-group molecules (all closed-shell, and mostly halides, hydrides and organics), ωB97M-V is off by a mean of 0.14 eV (1.3%), which passes the limit of 3% that was set beforehand, as do its trends. It had no case like this one, so this counts as unchecked.", "On 34 measured adiabatic ionisation energies of main-group molecules (mostly small hydrides, halides and alkyls, and none of Ga, In, Sn or Zn), ωB97M-V is off by a mean of 0.16 eV (1.6%), which passes the limit of 3% that was set beforehand, as do its trends. It had no case like this one, so this counts as unchecked.", "On 16 measured thresholds of dissociative ionisation (of halomethanes, three hydrides and three carbonyls), ωB97M-V is off by a mean of 0.25 eV (2.1%), which passes the limit of 3% that was set beforehand, as do its trends. It had no case like this one, so this counts as unchecked.", "Vertical affinities and the other thresholds have no check of their own."], "check_of_the_search": "120 of these molecules, of up to 25 atoms, were drawn at random and calculated again from other starts, with twice the search. Of 63 main-group ones, 59 kept their ionisation energies and adiabatic affinity within 0.05 eV (about 0.5% of an ionisation energy), and in 1 a value changed by over 0.2 eV or only one search found the ion. Of 57 with a transition metal, 54 kept their ionisation energies and adiabatic affinity within 0.05 eV (about 0.5% of an ionisation energy), and in none a value changed by over 0.2 eV or only one search found the ion.", "check_in_a_second_code": "Psi4 1.11 repeated ωB97M-V's single points for 56 small molecules drawn at random, from its own first guess and with no search for the electronic state. Of 99 adiabatic ionisation energies and affinities, 88 agree within 0.02 eV (about 0.2% of an ionisation energy, or 1% of an affinity), and 9 differ by over 0.1 eV. In 8 of those Psi4's total energies are the higher, as they would be if it stopped in a higher state. The median difference is 0.3 meV. ", "ionisation": {"vertical_ionisation_energy": {"eV": {"ωB97M-V": 7.83, "PBE0-D3(BJ)": 7.65, "r²SCAN-D4": 7.55, "B2GP-PLYP-D3(BJ)": 7.83, "CCSD(T)": 7.92}, "agreement": "They agree on its sign, and span 0.37 eV (5% of ωB97M-V's).", "of_which_eV": {"spin–orbit": 0.0}}, "adiabatic_ionisation_energy": {"eV": {"ωB97M-V": 7.16, "PBE0-D3(BJ)": 6.95, "r²SCAN-D4": 6.86, "B2GP-PLYP-D3(BJ)": 7.1, "CCSD(T)": 7.21}, "agreement": "They agree on its sign, and span 0.35 eV (5% of ωB97M-V's).", "of_which_eV": {"zero-point": 0.01, "spin–orbit": 0.0}}, "the_ion's_relaxation_from_the_neutral's_structure_in_ωB97M-V_eV": -0.68, "the_orbital_that_is_emptied_in_ωB97M-V": {"percent_on": {"N 2p": 68, "C 2p": 15, "H 1s": 9}, "rms_radius_Å": 1.7, "without_that_electron_it_is_a": "doublet"}}, "attachment": {"notes": ["At the neutral's structure, AsMe2(NEt2)⁻ isn't bound in these calculations, so no vertical affinity is given.", "No form of AsMe2(NEt2)⁻ was found that holds its electron and lies less than 1 eV above AsMe2(NEt2), in ωB97X-D3(BJ) and without zero-point energy."]}, "breaking": {"a_threshold_is": "The least energy that an electron has to bring, for two parts at rest in their lowest forms. An ion can appear later than that, since no barrier or rate of breaking is calculated, and attachment happens only at the molecule's resonances, which aren't calculated either. A negative threshold means that the step gives out energy. To break a bond into neutrals or an ion pair, an electron usually has to excite the molecule first, which can take several eV more than the energy given. Only the breaks that are listed were calculated, and another, such as one within a ligand or the loss of H2 or HX, may need less.", "breaks": [{"parts": [{"species": "AsMe(NEt2)", "name": "(diethylamido)(methyl)arsenic", "spins": {"AsMe(NEt2)": "doublet", "AsMe(NEt2)⁺": "singlet", "AsMe(NEt2)⁻": "singlet"}, "in_ωB97M-V_eV": {"adiabatic ionisation energy": 6.2, "adiabatic electron affinity": 0.71}}, {"species": "CH3", "name": "methyl radical", "spins": {"CH3": "doublet", "CH3⁺": "singlet", "CH3⁻": "singlet"}, "in_ωB97M-V_eV": {"adiabatic ionisation energy": 9.74, "adiabatic electron affinity": 0.05}}], "thresholds": [{"bond dissociation energy at 0 K": "AsMe2(NEt2) → AsMe(NEt2) + CH3", "eV": {"ωB97M-V": 2.59, "PBE0-D3(BJ)": 2.5, "r²SCAN-D4": 2.31, "B2GP-PLYP-D3(BJ)": 2.5, "CCSD(T)": 2.59}, "agreement": "They agree on its sign, and span 0.28 eV (11% of ωB97M-V's).", "of_which_eV": {"zero-point": -0.22, "spin–orbit": 0.0}}, {"dissociative ionisation": "e⁻ + AsMe2(NEt2) → AsMe(NEt2)⁺ + CH3 + 2 e⁻", "eV": {"ωB97M-V": 8.79, "PBE0-D3(BJ)": 8.73, "r²SCAN-D4": 8.53, "B2GP-PLYP-D3(BJ)": 8.62, "CCSD(T)": 8.73}, "agreement": "They agree on its sign, and span 0.26 eV (3% of ωB97M-V's).", "of_which_eV": {"zero-point": -0.17, "spin–orbit": 0.0}, "dissociation_energy_of_AsMe2(NEt2)⁺_into_these_in_ωB97M-V_eV": 1.63}, {"dissociative ionisation": "e⁻ + AsMe2(NEt2) → AsMe(NEt2) + CH3⁺ + 2 e⁻", "eV": {"ωB97M-V": 12.32, "PBE0-D3(BJ)": 12.49, "r²SCAN-D4": 12.46, "B2GP-PLYP-D3(BJ)": 12.27, "CCSD(T)": 12.4}, "agreement": "They agree on its sign, and span 0.22 eV (2% of ωB97M-V's).", "of_which_eV": {"zero-point": -0.17, "spin–orbit": 0.0}, "dissociation_energy_of_AsMe2(NEt2)⁺_into_these_in_ωB97M-V_eV": 5.16}, {"dissociative attachment": "e⁻ + AsMe2(NEt2) → AsMe(NEt2)⁻ + CH3", "eV": {"ωB97M-V": 1.88, "PBE0-D3(BJ)": 1.88, "r²SCAN-D4": 1.68, "B2GP-PLYP-D3(BJ)": 1.85, "CCSD(T)": 1.81}, "agreement": "They agree on its sign, and span 0.20 eV (11% of ωB97M-V's).", "of_which_eV": {"zero-point": -0.28, "spin–orbit": 0.0}}, {"dissociative attachment": "e⁻ + AsMe2(NEt2) → AsMe(NEt2) + CH3⁻", "eV": {"ωB97M-V": 2.53, "PBE0-D3(BJ)": 2.58, "r²SCAN-D4": 2.44, "B2GP-PLYP-D3(BJ)": 2.55, "CCSD(T)": 2.54}, "agreement": "They agree on its sign, and span 0.14 eV (6% of ωB97M-V's).", "of_which_eV": {"zero-point": -0.25, "spin–orbit": 0.0}}, {"ion pair": "e⁻ + AsMe2(NEt2) → AsMe(NEt2)⁺ + CH3⁻ + e⁻", "eV": {"ωB97M-V": 8.74, "PBE0-D3(BJ)": 8.8, "r²SCAN-D4": 8.66, "B2GP-PLYP-D3(BJ)": 8.67, "CCSD(T)": 8.68}, "agreement": "They agree on its sign, and span 0.14 eV (2% of ωB97M-V's).", "of_which_eV": {"zero-point": -0.2, "spin–orbit": 0.0}}]}, {"parts": [{"species": "AsMe2", "name": "dimethylarsenic", "spins": {"AsMe2": "doublet", "AsMe2⁺": "singlet", "AsMe2⁻": "singlet"}, "in_ωB97M-V_eV": {"adiabatic ionisation energy": 7.77, "adiabatic electron affinity": 0.64}}, {"species": "NEt2", "name": "diethylaminyl radical", "spins": {"NEt2": "doublet", "NEt2⁺": "singlet", "NEt2⁻": "singlet"}, "in_ωB97M-V_eV": {"adiabatic ionisation energy, to NEt2⁺ (rearranged)": 5.09, "adiabatic electron affinity": 0.66}, "notes": ["NEt2⁺ has 1 stretched or broken C–H bond (1.97 Å) and 1 new N–H contact at a bonding distance (1.02 Å).", "In the search's def2-SVP, the lowest form with the neutral's bonds is a triplet 3.6 eV higher, which may not be a minimum."]}], "thresholds": [{"bond dissociation energy at 0 K": "AsMe2(NEt2) → AsMe2 + NEt2", "eV": {"ωB97M-V": 2.35, "PBE0-D3(BJ)": 2.24, "r²SCAN-D4": 2.09, "B2GP-PLYP-D3(BJ)": 2.39, "CCSD(T)": 2.46}, "agreement": "They agree on its sign, and span 0.37 eV (16% of ωB97M-V's).", "of_which_eV": {"zero-point": -0.17, "spin–orbit": 0.0}}, {"dissociative ionisation": "e⁻ + AsMe2(NEt2) → AsMe2⁺ + NEt2 + 2 e⁻", "eV": {"ωB97M-V": 10.12, "PBE0-D3(BJ)": 10.11, "r²SCAN-D4": 10.04, "B2GP-PLYP-D3(BJ)": 10.22, "CCSD(T)": 10.32}, "agreement": "They agree on its sign, and span 0.28 eV (3% of ωB97M-V's).", "of_which_eV": {"zero-point": -0.2, "spin–orbit": -0.01}, "dissociation_energy_of_AsMe2(NEt2)⁺_into_these_in_ωB97M-V_eV": 2.96}, {"dissociative ionisation": "e⁻ + AsMe2(NEt2) → AsMe2 + NEt2⁺ (rearranged) + 2 e⁻", "eV": {"ωB97M-V": 7.45, "PBE0-D3(BJ)": 7.41, "r²SCAN-D4": 7.35, "B2GP-PLYP-D3(BJ)": 7.45, "CCSD(T)": 7.57}, "agreement": "They agree on its sign, and span 0.22 eV (3% of ωB97M-V's).", "of_which_eV": {"zero-point": -0.05, "spin–orbit": 0.0}, "dissociation_energy_of_AsMe2(NEt2)⁺_into_these_in_ωB97M-V_eV": 0.28}, {"dissociative attachment": "e⁻ + AsMe2(NEt2) → AsMe2⁻ + NEt2", "eV": {"ωB97M-V": 1.72, "PBE0-D3(BJ)": 1.68, "r²SCAN-D4": 1.52, "B2GP-PLYP-D3(BJ)": 1.79, "CCSD(T)": 1.75}, "agreement": "They agree on its sign, and span 0.27 eV (16% of ωB97M-V's).", "of_which_eV": {"zero-point": -0.21, "spin–orbit": 0.0}}, {"dissociative attachment": "e⁻ + AsMe2(NEt2) → AsMe2 + NEt2⁻", "eV": {"ωB97M-V": 1.69, "PBE0-D3(BJ)": 1.67, "r²SCAN-D4": 1.49, "B2GP-PLYP-D3(BJ)": 1.72, "CCSD(T)": 1.72}, "agreement": "They agree on its sign, and span 0.23 eV (14% of ωB97M-V's).", "of_which_eV": {"zero-point": -0.25, "spin–orbit": 0.0}}, {"ion pair": "e⁻ + AsMe2(NEt2) → AsMe2⁻ + NEt2⁺ (rearranged) + e⁻", "eV": {"ωB97M-V": 6.81, "PBE0-D3(BJ)": 6.84, "r²SCAN-D4": 6.78, "B2GP-PLYP-D3(BJ)": 6.85, "CCSD(T)": 6.87}, "agreement": "They agree on its sign, and span 0.09 eV (1% of ωB97M-V's).", "of_which_eV": {"zero-point": -0.08, "spin–orbit": 0.0}}]}], "notes": ["In ωB97M-V the lowest dissociative ionisation here is e⁻ + AsMe2(NEt2) → AsMe2 + NEt2⁺ (rearranged) + 2 e⁻, at 7.45 eV. It's the lowest in the other methods too.", "Of the thresholds given, the lowest whose ion keeps its own bonds is e⁻ + AsMe2(NEt2) → AsMe(NEt2)⁺ + CH3 + 2 e⁻, at 8.79 eV.", "In ωB97M-V the lowest dissociative attachment here is e⁻ + AsMe2(NEt2) → AsMe2 + NEt2⁻, at 1.69 eV. It's the lowest in the other methods too."]}, "structures": [{"species": "AsMe2(NEt2)", "spin": "singlet", "in_ωB97X-D3(BJ)": {"parts": [{"part": "As", "count": 1, "Hirshfeld_charge_e": 0.22}, {"part": "Me", "count": 1, "distances_Å": {"As–C": 1.952}, "Hirshfeld_charge_e": -0.05}, {"part": "Me", "count": 1, "distances_Å": {"As–C": 1.962}, "Hirshfeld_charge_e": -0.06}, {"part": "NEt2", "count": 1, "distances_Å": {"As–N": 1.848}, "Hirshfeld_charge_e": -0.11}], "angles_degrees": {"C–As–C": [96], "C–As–N": [99, 103]}, "zero_point_energy_eV": 5.849, "atoms_Å": "As 0.000 0.000 0.000; C 1.944 0.181 -0.012; H 2.218 1.127 0.475; H 2.361 0.161 -1.029; H 2.376 -0.652 0.562; C -0.083 -1.577 -1.165; H 0.282 -2.445 -0.596; H -1.125 -1.769 -1.460; H 0.534 -1.463 -2.068; C -2.911 1.170 -1.557; C -1.753 1.946 -0.927; N -0.424 1.382 -1.151; C 0.013 1.310 -2.539; C 0.076 2.675 -3.221; H -2.943 0.136 -1.176; H -2.827 1.125 -2.654; H -3.875 1.647 -1.317; H -1.766 2.989 -1.289; H -1.905 2.004 0.162; H -0.623 0.630 -3.143; H 1.021 0.870 -2.551; H 0.532 2.581 -4.220; H -0.923 3.118 -3.358; H 0.681 3.376 -2.626"}}, {"species": "AsMe2(NEt2)⁺", "spin": "doublet", "⟨S²⟩_in_ωB97M-V": 0.76, "starts_relaxed": {"by the learned potential": 30, "by DFT": 3}, "in_ωB97X-D3(BJ)": {"parts": [{"part": "As", "count": 1, "Hirshfeld_charge_e": 0.41, "Hirshfeld_spin": 0.29}, {"part": "Me", "count": 2, "distances_Å": {"As–C": 1.93}, "Hirshfeld_charge_e": 0.09, "Hirshfeld_spin": 0.06}, {"part": "NEt2", "count": 1, "distances_Å": {"As–N": 1.82}, "Hirshfeld_charge_e": 0.4, "Hirshfeld_spin": 0.59}], "angles_degrees": {"C–As–C": [104], "C–As–N": [103]}, "zero_point_energy_eV": 5.861, "atoms_Å": "As 0.000 0.000 0.000; C -0.902 0.501 1.632; H -1.962 0.221 1.587; H -0.788 1.578 1.819; H -0.424 -0.065 2.445; C 1.816 0.612 0.267; H 2.259 -0.040 1.034; H 2.400 0.513 -0.657; H 1.815 1.653 0.618; C -2.954 0.388 -1.687; C -2.072 1.546 -1.215; N -0.650 1.197 -1.208; C 0.104 1.462 -2.439; C 0.609 2.904 -2.471; H -2.889 -0.468 -0.997; H -2.660 0.046 -2.691; H -4.002 0.716 -1.729; H -2.185 2.413 -1.882; H -2.358 1.868 -0.203; H -0.557 1.257 -3.297; H 0.944 0.756 -2.502; H 1.146 3.081 -3.414; H -0.221 3.624 -2.415; H 1.299 3.102 -1.638"}}], "run_times": ["ωB97X-D3(BJ) relaxations of a neutral species, with its vibrations, and its single points in four functionals and with spin–orbit coupling, and its ions at that structure, its Hartree–Fock orbitals and its dipole in small fields, in PySCF, 2 runs (20 to 24 atoms): 1,221 to 1,457 s each on 8 vCPUs (AMD EPYC, Intel Xeon).", "CCSD(T) in a quadruple-zeta basis, in PySCF, 3 runs (24 atoms): 904 to 10,053 s each on 32 vCPUs (AMD EPYC, Intel Xeon).", "search over the ions' shapes, conformers and spins, with the learned potential OrbMol-v2, 5 runs (4 to 24 atoms): 24 to 168 s each on 4 vCPUs (AMD EPYC).", "ωB97X-D3(BJ) relaxations of a cation, with its vibrations, and its single points in four functionals and with spin–orbit coupling, in PySCF, 2 runs (20 to 24 atoms): 692 to 1,235 s each on 8 vCPUs (AMD EPYC).", "ωB97X-D3(BJ) relaxations of an anion, in PySCF (24 atoms): 964 s on 8 vCPUs (AMD EPYC).", "search over shapes, conformers and spins, with the learned potential OrbMol-v2 (20 atoms): 70 s on 4 vCPUs (AMD EPYC).", "CCSD(T) in a quadruple-zeta basis, in PySCF, 6 runs (20 atoms): 582 to 6,997 s each on 16 vCPUs (AMD EPYC, Intel Xeon).", "ωB97X-D3(BJ) relaxations of an anion, with its vibrations, and its single points in four functionals and with spin–orbit coupling, in PySCF (20 atoms): 1,216 s on 8 vCPUs (AMD EPYC).", "ωB97X-D3(BJ) relaxations of a neutral species, with its vibrations, and its single points in four functionals and with spin–orbit coupling, and its ions at that structure, its Hartree–Fock orbitals and its dipole in small fields, in PySCF, 3 runs (4 to 15 atoms): 35 to 705 s each on 4 vCPUs (AMD EPYC).", "CCSD(T) in a quadruple-zeta basis, in PySCF, 6 runs (4 to 9 atoms): 9 to 266 s each on 4 vCPUs (AMD EPYC, Intel Xeon).", "ωB97X-D3(BJ) relaxations of a cation, with its vibrations, and its single points in four functionals and with spin–orbit coupling, in PySCF, 3 runs (4 to 15 atoms): 17 to 371 s each on 4 vCPUs (AMD EPYC).", "ωB97X-D3(BJ) relaxations of an anion, with its vibrations, and its single points in four functionals and with spin–orbit coupling, in PySCF, 3 runs (4 to 15 atoms): 29 to 432 s each on 4 vCPUs (AMD EPYC).", "CCSD(T) in a quadruple-zeta basis, in PySCF, 6 runs (15 atoms): 184 to 854 s each on 8 vCPUs (AMD EPYC, Intel Xeon)."]}